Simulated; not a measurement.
{"formula": "BaMnSnF6", "space_group": "P3", "property": "effective masses", "method": {"name": "r²SCAN+U without spin–orbit coupling or phonons, as the bare bands' conductivity masses, averaged over each edge's carriers at 300 K", "program": "The DFT code and BoltzTraP2 26.3.1"}, "notes": ["A carrier's mass is the harmonic mean over directions.", "The distance to the next band is the least at one k-point, among the states within 0.1 eV of the edge.", "The masses are averaged over magnetic domains.", "Spin–orbit coupling on its heavy atoms can change the masses markedly.", "The moments are held in their order, which a real crystal may have lost at 300 K. Another order, even of nearly the same energy, can halve or double a heavy mass.", "These masses can depend strongly on the U, and with the same U two codes differed by a quarter in one of our tests. Real carriers in such a crystal may hop as small polarons, which are left out.", "The remaining notes are on the crystal's structure and ground state.", "In our tests on five chlorides and bromides, the gap in r²SCAN with a U was up to 1.5 eV too narrow. We have tested no fluoride, whose gap may be several eV too narrow.", "r²SCAN+U can choose the wrong magnetic order, or give one to a crystal that really has none."], "caution": "Some of these results are doubtful; see the notes after them.", "structure": {"cell": {"a": 6.056, "c": 4.402}, "sites": [["Ba", "1a", 0, 0, 0], ["Mn", "1b", "1/3", "2/3", 0.3502], ["Sn", "1c", "2/3", "1/3", 0.4294], ["F", "3d", 0.0827, 0.7726, 0.5275], ["F", "3d", 0.4547, 0.0252, 0.0979]], "relaxed_in": "r²SCAN+U (U = 1.7 eV on Mn)", "starting_structure": "a calculated one from the Alexandria database"}, "values": {"electron_mass_mₑ": 0.89, "electron_masses_by_direction_mₑ": {"in the ab plane": 0.81, "along c": 1.1}, "electron_density_of_states_mass_mₑ": 1.8, "effective_density_of_conduction_states_at_300_K_per_cm3": 6e+19, "distance_to_the_next_conduction_band_of_its_spin_eV": 0.44, "hole_mass_mₑ": 29, "hole_masses_by_direction_mₑ": {"in the ab plane": 29, "along c": 30}, "hole_density_of_states_mass_mₑ": 22, "effective_density_of_valence_states_at_300_K_per_cm3": 2.7e+21, "distance_to_the_next_valence_band_of_its_spin_eV": 0.01}, "ground_state": {"method": "r²SCAN+U", "program": "dft", "energy_above_hull_meV_per_atom": 53, "magnetic_order": "antiferromagnetic", "kind_of_order_is_decided_in_this_method": false}, "notes_on_the_results": {"notes": ["The magnetic cell is twice as large as the crystal's primitive cell. That folds the bands, so the next band can be the same one, brought from another wavevector.", "The remaining notes are on the crystal's structure and ground state.", "The magnetic order is undecided, since the lowest states are too close to rank with confidence.", "The gap depends on the order: in r²SCAN+U and on the same k-points, another state, with a net moment of 5.0 μB per formula unit, has a gap that is 0.05 eV narrower."], "on_the_method": {"known_error": "We have no test on magnets or on bands as narrow as its holes', whose masses depend strongly on the functional and the U, and whose real carriers often hop as small polarons."}}, "run_times": {"this_property": ["r²SCAN+U single point with band energies, 5 runs (18 atoms, 144 k-points, spin-polarised): from 69 s (bands at 106 k-points) to 2.5 min (bands at 260 k-points) on 16 vCPUs (AMD EPYC), summing to 8.6 min.", "BoltzTraP2, band interpolation and Boltzmann transport (18 atoms, 12 bands, 620 irreducible k-points): 16 s on 4 vCPUs (AMD EPYC).", "Together these used 2.3 vCPU-hours."]}}